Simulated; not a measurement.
{"formula": "CdSn2Cl6", "space_group": "C2/m", "property": "band gap", "method": {"name": "HSE06, without phonons or spin–orbit coupling, but for the values that name the coupling", "program": "dft", "known_error": "In our tests on 31 oxides and halides of Zn, Cd, Ga, In, Ge, Sn or Sb, HSE06's gap was nearly always narrower than the measured one, by 0.55 eV on average."}, "notes": ["HSE06's band edges were sought on its k-mesh, at points where the ground state's bands lie at or near their edges, and where its own levels pointed to a narrower gap. So a place that symmetry doesn't fix is usually taken from those bands, and is only rough.", "The change that spin–orbit coupling makes to the gap is from HSE06 made self-consistent with it.", "If this is a halide perovskite, its gap with the coupling is far too narrow: in our tests by 0.5 eV with germanium, and in static cubic cells by 1.1 to 2.1 with tin and 1.5 with lead.", "Coordinates of k are in the reciprocal axes of the conventional cell."], "structure": {"cell": {"a": 12.15, "b": 4.009, "c": 9.294, "beta": 90.09}, "sites": [["Cd", "2a", 0, 0, 0], ["Sn", "4i", 0.2693, 0, 0.7058], ["Cl", "4i", 0.0705, 0, 0.2677], ["Cl", "4i", 0.3561, 0, 0.4442], ["Cl", "4i", 0.3641, 0, 0.0573]], "relaxed_in": "r²SCAN+rVV10", "starting_structure": "a calculated one from the Alexandria database"}, "values": {"band_gap_eV": 3.73, "gap_type": "indirect", "valence_top_at": "near k = (0, 0.16, 0)", "conduction_bottom_at": "zone-boundary point k = (1, 0, 0)", "least_direct_gap_eV": 3.92, "least_direct_gap_at": "zone-boundary point k = (1, 0, 0)", "band_gap_with_spin_orbit_eV": 3.69, "least_direct_gap_with_spin_orbit_eV": 3.88}, "ground_state": {"method": "r²SCAN+rVV10", "program": "dft", "energy_above_hull_meV_per_atom": 3, "band_gap_eV": 3.18, "band_gap_with_spin_orbit_eV": 3.14, "magnetic_order": "none"}, "run_times": {"this_property": ["HSE06 single point with band energies, 2 runs (9 atoms, 24 k-points): 8 s (bands at 5 k-points) and 9 s (bands at 1 k-point) on 16 vCPUs (AMD EPYC).", "HSE06+SOC single point with band energies (9 atoms, 24 k-points, bands at 1 k-point): 68 s on 16 vCPUs (Intel Xeon).", "Together these used 23 vCPU-minutes."]}}